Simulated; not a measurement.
{"formula": "Fe4(PO4)3(OH)3", "space_group": "C2/c", "property": "band gap and magnetic moments under pressure", "method": {"name": "r²SCAN+U (U = 2.5 eV on Fe), from cells of slightly less and more volume with the shape and atoms relaxed, at 0 K", "program": "dft", "known_error": "In our tests of r²SCAN on nine mostly stiff crystals without moments, the gap's dE/d ln V was on average 1.0 eV from the measured one and its dE/dP 7 meV per GPa, though a soft crystal's error per GPa can be many times that, and those tests say nothing of a magnet's slopes."}, "notes": ["The remaining notes are on the crystal's structure and ground state.", "In our tests on oxides, the gap in r²SCAN with a U missed measured ones by 0.5 eV on average, and was about as often too wide as too narrow.", "r²SCAN+U can choose the wrong magnetic order, or give one to a crystal that really has none."], "caution": "Some of these results are doubtful; see the notes after them.", "values": {"gap_slope_with_pressure_meV_per_GPa": 14.2, "gap_slope_with_log_volume_eV": -1.2, "least_direct_gap_slope_with_log_volume_eV": -1.43, "log_moment_slope_with_log_volume": 0.04, "hydrostatic_bulk_modulus_GPa": 84.7}, "structure": {"cell": {"a": 19.592, "b": 7.443, "c": 7.459, "beta": 102.51}, "sites": [["Fe", "8f", 0.0768, 0.2234, 0.158], ["Fe", "8f", 0.1692, 0.4871, 0.8562], ["H", "4e", 0, -0.0054, 0.25], ["H", "8f", 0.206, 0.2957, 0.1277], ["P", "4e", 0, 0.6172, 0.25], ["P", "8f", 0.1696, 0.1382, 0.5891], ["O", "4e", 0, 0.1251, 0.25], ["O", "8f", 0.0216, 0.2618, 0.9165], ["O", "8f", 0.0627, 0.4954, 0.2351], ["O", "8f", 0.1142, 0.004, 0.6148], ["O", "8f", 0.1394, 0.2593, 0.421], ["O", "8f", 0.1645, 0.3722, 0.1022], ["O", "8f", 0.1905, 0.26, 0.7581], ["O", "8f", 0.2341, 0.0408, 0.5548]], "relaxed_in": "r²SCAN+U (U = 2.5 eV on Fe)", "starting_structure": "a measured one from the Crystallography Open Database"}, "ground_state": {"method": "r²SCAN+U", "program": "dft", "energy_above_hull_meV_per_atom": 0, "band_gap_eV": 2.61, "magnetic_order": "antiferromagnetic"}, "notes_on_the_results": {"notes": ["With 2% less and more volume (steps of 0.02 in ln V), and the shape and atoms relaxed, in the same magnetic order, the pressure changes by +1.74 and −1.64 GPa, which is a bulk modulus of 84.7 GPa. Each 1% of volume changes a by 0.44%, b by 0.16% and c by 0.39%, and the angles too.", "The r²SCAN+U gap changes by +26 meV when squeezed and by −22 meV when stretched, so dE/d ln V is −1.20 eV and dE/dP is 14.2 meV per GPa.", "The least direct gap changes by +31 meV when squeezed and by −26 meV when stretched, so its dE/d ln V is −1.43 eV and its dE/dP is 16.9 meV per GPa.", "The integral of the spin density's size, which is 0.77 μB per atom, changes by −0.09% when squeezed and by +0.08% when stretched, so d ln m/d ln V is 0.04.", "Its elastic constants didn't settle whether the structure is mechanically stable, and these results are for it with its symmetry kept."]}, "run_times": {"this_property": ["r²SCAN+U relaxation in a fixed cell, 9 runs (50 atoms, 75 k-points, spin-polarised): from 87 s (2 steps) to 3.4 min (7 steps) on 16 vCPUs (AMD EPYC), summing to 22 min.", "r²SCAN+U single point with band energies, 3 runs (50 atoms, 75 k-points, spin-polarised): from 63 s (bands at 52 k-points) to 82 s (bands at 59 k-points) on 16 vCPUs (AMD EPYC), summing to 3.6 min.", "Together these used 6.8 vCPU-hours."]}}